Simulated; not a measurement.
{"formula": "Zr5AgSn3", "space_group": "P6_3/mcm", "property": "surface energy and work function", "of": {"face": "(0 0 0 1)", "termination": "half a plane of Zr2Ag, with Zr3Sn3 at 1.48 Å beneath it as cut"}, "method": {"name": "r²SCAN on a slab", "program": "dft", "known_error": "In our r²SCAN tests, work functions were 0.2 eV too low on average and up to 0.7 (37 faces of 16 crystals), and five elements' mean surface energies within 21% of measurement; compounds' are untested."}, "notes": ["The surface stress is rough: in our test on one face of a metal, it went from 0.8 to 1.9 N/m with the mesh and the thickness.", "The cut leaves half of one plane on each side, and a face that ends in a whole plane can have very different values.", "The cut breaks 18.2 Zr–Sn (3.07 to 3.12 Å), 12.1 Zr–Zr (2.96 to 3.48 Å), 4.5 Zr–Ag (2.89 Å) and 1.5 Ag–Ag (2.96 Å) bonds per nm², for the two new faces together.", "The slab is bare and stoichiometric. A learned potential (PET-OMat) chose its cut and starting positions, from which r²SCAN relaxed it. A reconstruction may have been missed, and no other thickness was tried.", "The values leave out spin–orbit coupling."], "structure": {"cell": {"a": 8.735, "c": 5.925}, "sites": [["Zr", "4d", "1/3", "2/3", 0], ["Zr", "6g", 0.2843, 0, 0.25], ["Ag", "2b", 0, 0, 0], ["Sn", "6g", 0.6235, 0, 0.25]], "relaxed_in": "r²SCAN", "starting_structure": "a calculated one from the Materials Cloud three-dimensional crystals database, as copied in the data set Massive Atomic Diversity", "slab": {"atoms": 72, "thickness_A": 11.8, "surface_cell": {"a": 8.73, "b": 15.13, "gamma": 90.0}}}, "values": {"surface_energy_J_per_m2": 1.54, "work_function_eV": 3.43, "tensile_surface_stress_averaged_over_directions_N_per_m": 1.4, "outer_atoms_move_out_from_slab_middle_A": {"Zr": -0.26, "Ag": -0.12}}, "ground_state": {"method": "r²SCAN", "program": "dft", "energy_above_hull_meV_per_atom": 13, "magnetic_order": "none"}, "notes_on_the_results": {"notes": ["Another cut of this face gives 1.54 J/m², as the mean of its two sides.", "Another cut of this face gives 1.55 J/m², as the mean of its two sides."]}, "run_times": {"this_property": ["The learned potential PET-OMat, first guess at the structure, which DFT may not use (18 atoms): 8 s on 4 vCPUs (AMD EPYC).", "The learned potential PET-OMat, screening and relaxations of candidate slabs, 4 runs: from 53 s (at most 112 atoms, 1 face) to 3.5 min (at most 112 atoms, 12 faces) on 16 vCPUs, summing to 6.5 min.", "r²SCAN relaxation in a fixed cell, 6 runs (cell with vacuum): from 22 s (36 atoms, 25 k-points, 5 steps) to 4.0 min (108 atoms, 12 k-points, 7 steps) on 16 vCPUs, summing to 11 min.", "r²SCAN single point, 11 runs: from 9 s (18 atoms, 539 k-points) to 4.3 min (108 atoms, 24 k-points, cell with vacuum) on 16 vCPUs, summing to 16 min.", "Together these used 8.9 vCPU-hours.", "These runs were for 6 cuts of its faces together."]}}